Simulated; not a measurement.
{"formula": "Sc3RuPt2", "space_group": "P4/mmm", "property": "orbital make-up of the electronic states", "method": {"name": "r²SCAN, with Löwdin's projections of the states", "program": "our DFT code", "known_error": "In our tests on 61 crystals, our DFT code and VASP agreed within 0.05 eV on a centre and 1 point on a share nine times in ten, but another choice of orbitals often changes a share by 10 to 60% of itself, and typically moves a centre by 0.1 eV, or by 0.3 for an early metal's d and 0.7 for a metal's p."}, "notes": ["Our DFT code projects the states on free atoms' orbitals, made orthogonal by Löwdin's method, and our own script averages over energy, so counts and shares are approximate.", "A shell's centre is the mean energy of the middle 80% of its filled states, over all its element's atoms, and its marks are the means around their 10% and 90% points. Its count includes its share of the bonds, so a formally empty shell has one too.", "Energies are from the Fermi level, and states are counted down to −12 eV, or −17 for Sc 3d. A shell may have gaps between its marks, so its centre is a mean and needn't be a level. Weight in a distant band can pull a mark far out, and the centre too.", "Densities of states are of both spins, and are converged to about 5%, except beside narrow peaks and in dips. Those at the Fermi level are averaged over about 0.1 eV, so beside a steep edge they take in its tail.", "The rest of the states lies in shells that aren't named, such as most elements' outer s, or in no orbital, as between the atoms. Most metals' empty p shells aren't projected on, so their neighbours' counts and shares take in part of that weight.", "The d shell of Sc is wide enough to take in part of the neighbours' states, so its weight in the filled states and at the Fermi level can be too high.", "These states are calculated without spin–orbit coupling, which would split Pt 5d."], "structure": {"cell": {"a": 3.303, "c": 9.421}, "sites": [["Sc", "1a", 0, 0, 0], ["Sc", "2g", 0, 0, 0.3397], ["Ru", "1d", 0.5, 0.5, 0.5], ["Pt", "2h", 0.5, 0.5, 0.1653]], "relaxed_in": "r²SCAN", "starting_structure": "a calculated one from the Alexandria database"}, "values": {"filled_shells": {"Sc 3d": {"electrons_per_atom": 1.8, "centre_eV": -2.76, "lower_mark_eV": -5.1, "upper_mark_eV": -0.6}, "Ru 4d": {"electrons_per_atom": 7.5, "centre_eV": -2.17, "lower_mark_eV": -3.6, "upper_mark_eV": -1.3}, "Pt 5d": {"electrons_per_atom": 9.0, "centre_eV": -3.95, "lower_mark_eV": -5.1, "upper_mark_eV": -2.4}}, "states_at_the_fermi_level_per_eV_per_atom": 0.33, "mean_states_per_eV_per_atom_in_ranges_from_the_fermi_level": {"−1.5 to 0 eV": 0.51, "−0.3 to 0 eV": 0.34, "0 to 0.3 eV": 0.36, "0 to 1.5 eV": 0.77}, "shares_at_the_fermi_level_percent": {"Sc 3d": 41, "Pt 5d": 16, "Ru 4d": 10, "the rest": 33}, "states_at_the_fermi_level_per_eV_per_atom_of_its_element": {"Sc 3d": 0.27, "Ru 4d": 0.19, "Pt 5d": 0.16}}, "ground_state": {"method": "r²SCAN", "program": "our DFT code", "energy_above_hull_meV_per_atom": 7, "magnetic_order": "none"}, "notes_on_the_results": {"notes": ["Within 1.5 eV of the Fermi level the density of states, per eV and atom and averaged over about 0.1 eV, is highest (1.36) at the upper end of that range. Within 1.5 eV of the Fermi level it is lowest (0.25) at −0.40 eV."]}, "run_times": {"this_property": ["Our DFT code, r²SCAN single point with density of states (6 atoms, 484 k-points, 2,800-point k-mesh for the density of states): 32 s on 4 vCPUs (AMD EPYC)."]}}